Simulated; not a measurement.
{"formula": "K2Pb2O3", "space_group": "I2_13", "property": "refractive index and optical absorption", "method": {"name": "r²SCAN with spin–orbit coupling, by independent particles, with the shift that would give HSE06's gap without the coupling, and without excitons, local fields or phonons", "program": "dft", "known_error": "In our tests it missed 15 measured gaps of compounds of Tl, Pb or Bi by 0.4 eV on average, mostly too low, and eight refractive indices were 4% too high."}, "notes": ["Each transition is smeared by 0.1 eV, which limits how well an onset is placed.", "The remaining notes are on the crystal's structure and ground state.", "The gap in r²SCAN is typically 20 to 30% too narrow, by our tests.", "With spin–orbit coupling a gap in r²SCAN is usually too narrow, so it needn't be nearer the real one than the gap without."], "caution": "Some of these results are doubtful; see the notes after them.", "values": {"refractive_index_at_long_wavelengths": 2.2, "electronic_permittivity": 4.85, "refractive_index_at_589_nm": 2.44, "abbe_number": null, "onset_of_direct_absorption_at_1_per_μm_eV": 1.87, "onset_above_band_gap_eV": 0.13, "onset_of_direct_absorption_at_10_per_μm_eV": 2.96, "direct_absorption_at_589_nm_per_μm": 1.8, "efficiency_of_an_ideal_solar_cell_0.5_μm_thick_by_direct_absorption_percent": 22.8}, "structure": {"cell": {"a": 8.45}, "sites": [["K", "8a", 0.0239, 0.0239, 0.0239], ["Pb", "8a", 0.2567, 0.2567, 0.2567], ["O", "12b", 0.2858, 0, 0.25]], "relaxed_in": "r²SCAN", "starting_structure": "a measured one from the Crystallography Open Database"}, "ground_state": {"method": "r²SCAN", "program": "dft", "energy_above_hull_meV_per_atom": 0, "magnetic_order": "none"}, "notes_on_the_results": {"notes": ["Every transition is moved up by 0.36 eV, which without the coupling would make the least direct gap 2.44 eV, as in HSE06. The coupling narrows r²SCAN's least direct gap by 0.68 eV, to 1.41 eV, which the shift makes 1.77 eV. It narrows r²SCAN's band gap by 0.60 eV, and the same change turns the 2.34 eV in HSE06 into 1.74 eV.", "Up to 9 eV, the mean ε₂, smoothed, has peaks of 4.7 at 3.4 eV and 5.6 at 4.9 eV.", "Light of 589 nm lies above the direct gap, so the index there is the real part of a complex one, which we haven't tested and which can change fast with the wavelength. The index rises by 0.1461 from 656 to 486 nm, for an Abbe number of 9.8, which doesn't count, since the crystal absorbs at or near those wavelengths.", "Sunlight (AM1.5G) offers 21.3 mA/cm² above the band gap of 1.74 eV, of which a film 500 nm thick on a mirror, with no reflection at its front, absorbs 17.2. With only the radiative loss of a perfect absorber with that gap, a film's efficiency would be 22.8%.", "Without the coupling, by the same functional and shift, absorption would reach 1 per μm at 2.46 eV, which is 0.12 eV above its band gap of 2.34 eV; the index at 589 nm would be 2.37; a film's efficiency would be 12.1%.", "The remaining notes are on the crystal's structure and ground state.", "Learned potentials relaxed some other structures of this formula and put them higher, and DFT didn't calculate them, so one may still be lower."]}, "run_times": {"this_property": ["r²SCAN single point (14 atoms, 32 k-points): 8 s on 4 vCPUs (AMD EPYC).", "HSE06 single point with band energies (14 atoms, 32 k-points, bands at 1 k-point): 33 s on 16 vCPUs (AMD EPYC).", "r²SCAN+SOC single point with band energies (14 atoms, 32 k-points, with a search for the band edges over many further k-points): 14 s on 16 vCPUs (AMD EPYC).", "r²SCAN+SOC single point with independent-particle optics (14 atoms, 4×4×4 k-mesh, 20×20×20 k-mesh for the optics, 116 empty bands): 28 min on 32 vCPUs (AMD EPYC).", "r²SCAN single point with independent-particle optics (14 atoms, 4×4×4 k-mesh, 20×20×20 k-mesh for the optics, 58 empty bands): 4.6 min on 16 vCPUs (AMD EPYC).", "r²SCAN single point with independent-particle optics (14 atoms, 4×4×4 k-mesh, 58 empty bands): 77 s on 4 vCPUs (AMD EPYC).", "Together these used 16 vCPU-hours."]}}